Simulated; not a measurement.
{"formula": "IrCuGa3", "space_group": "C2/m", "property": "electric field gradients and quadrupole couplings", "method": {"name": "r²SCAN", "program": "dft", "known_error": "These runs use's own PAW data, which differ from the ground state's."}, "notes": ["The gradients are for atoms at rest. Vzz is the tensor's principal value of largest size. A coupling is the size of eQVzz/h, for the isotope's tabulated quadrupole moment Q (Stone, IAEA, INDC(NDS)-0833, 2021). A site's number counts its element's sites in the structure's order.", "Spin–orbit coupling is left out, which can move the gradients at and beside Ir. In our tests it moved some heavy elements' by next to nothing, and Bi's in Bi₂Se₃ by over half."], "caution": "Some of these results are doubtful; see the notes after them.", "values": {"sites": {"Ir": {"Vzz_1e21_V_per_m2": 6.05, "asymmetry": 0.04, "Vzz_axis": "at 59° to its shortest bond (to Ga)", "isotope": "191Ir", "quadrupole_coupling_size_MHz": 119, "highest_NQR_line_MHz": 59.7}, "Cu": {"Vzz_1e21_V_per_m2": -2.08, "asymmetry": 0.57, "isotope": "63Cu", "quadrupole_coupling_size_MHz": 11.1, "highest_NQR_line_MHz": 5.83}, "Ga1": {"Vzz_1e21_V_per_m2": -11.0, "asymmetry": 0.68, "isotope": "69Ga", "quadrupole_coupling_size_MHz": 45.6, "highest_NQR_line_MHz": 24.5}, "Ga2": {"Vzz_1e21_V_per_m2": 12.9, "asymmetry": 0.29, "isotope": "69Ga", "quadrupole_coupling_size_MHz": 53.2, "highest_NQR_line_MHz": 27.0}, "Ga3": {"Vzz_1e21_V_per_m2": 6.93, "asymmetry": 0.98, "isotope": "69Ga", "quadrupole_coupling_size_MHz": 28.6, "highest_NQR_line_MHz": 16.5}}}, "structure": {"cell": {"a": 12.254, "b": 4.238, "c": 7.201, "beta": 124.46}, "sites": [["Ir", "4i", 0.1727, 0, 0.3374], ["Cu", "4i", 0.3191, 0, 0.1527], ["Ga", "4i", 0.0718, 0, 0.9083], ["Ga", "4i", 0.2602, 0, 0.7581], ["Ga", "4i", 0.4337, 0, 0.6052]], "relaxed_in": "r²SCAN", "starting_structure": "a calculated one from the Alexandria database"}, "ground_state": {"method": "r²SCAN", "program": "dft", "energy_above_hull_meV_per_atom": 58, "magnetic_order": "none"}, "notes_on_the_results": {"notes": ["By Löwdin's projections in the DFT code, Ir's d orbitals hold 8.16 electrons, and dxy + dx²−y² − (dxz + dyz)/2 − dz² is −0.07, with z along the axis of Vzz. These counts move charge from anions to cations, so they compare only between sites with like neighbours, and to about 0.03 electron. A positive imbalance makes Vzz more positive, but uneven p orbitals, which aren't counted, often outweigh it.", "The gradient at Ir is less sure than the known error says.", "At Cu, Ga1, Ga2 and Ga3, a coarser mesh of k-points may change the gradient by up to a quarter, or by 0.04 × 10²¹ V/m² where it is small.", "Where the asymmetry is near 1, Vzz's sign and axis say little."]}, "run_times": {"this_property": ["r²SCAN single point with electric field gradients (10 atoms, 2,560 k-points): 2.1 min on 16 vCPUs (Intel Xeon).", "r²SCAN single point with electric field gradients on a coarser k-mesh as a check (10 atoms, 1,215 k-points): 1.9 min on 4 vCPUs (Intel Xeon).", "r²SCAN single point (10 atoms, 576 k-points): 20 s on 16 vCPUs (AMD EPYC).", "Together these used 46 vCPU-minutes."]}}